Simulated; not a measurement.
{"formula": "KRhCdH6", "space_group": "P312", "property": "Bader charges", "method": {"name": "r²SCAN, with Bader's analysis of the density", "program": "our DFT code", "known_error": "In our tests on over 100 crystals, our DFT code's and VASP's mean charges of an element differed by 0.01 e in the median, and by about 0.3 e at most, in perchlorates, where our DFT code's match a calculation with all the electrons."}, "notes": ["A Bader charge is not an oxidation state: in a salt it's usually smaller, and in an alloy it also counts how the atoms share the space.", "Our own script averages the atoms' charges, and gives any maximum of the density on a bond between two like atoms of a non-metal or metalloid to those atoms.", "The remaining notes are on the crystal's structure and ground state.", "The gap in r²SCAN is typically 20 to 30% too narrow, by our tests."], "values": {"mean_charges_e": {"K": 0.85, "Rh": 0.19, "Cd": 0.87, "H": -0.32}, "mean_basin_volumes_Å3": {"K": 22.6, "Rh": 18.1, "Cd": 19.7, "H": 9.2}}, "structure": {"cell": {"a": 4.881, "c": 5.711}, "sites": [["K", "1a", 0, 0, 0], ["Rh", "1d", "1/3", "2/3", 0.5], ["Cd", "1f", "2/3", "1/3", 0.5], ["H", "6l", 0.0697, 0.3983, 0.3211]], "relaxed_in": "r²SCAN", "starting_structure": "a calculated one from the Alexandria database"}, "ground_state": {"method": "r²SCAN", "program": "our DFT code", "energy_above_hull_meV_per_atom": 0, "magnetic_order": "none"}, "notes_on_the_results": {"notes": ["The basins leave out 2% of the cell, where the density is under 0.001 electrons per bohr³."]}, "run_times": {"this_property": ["Our DFT code, r²SCAN single point with Bader charges (9 atoms, 448 k-points): 14 s on 4 vCPUs (Intel Xeon)."]}}